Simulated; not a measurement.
{"formula": "Sn2SeS3", "space_group": "Pm", "property": "Seebeck coefficient against doping and temperature", "of": {"carriers": "electrons"}, "method": {"name": "Boltzmann equation at a constant relaxation time, on HSE06's bands with spin–orbit coupling, as our own script fitted them to its levels and r²SCAN's", "program": "The DFT code and BoltzTraP2 26.3.1", "known_error": "In our only tests with gaps over 1 eV in r²SCAN, on three oxides and TiCoSb, whose gaps reach 2.2 eV, it fell short of all 14 measured coefficients, typically by a third."}, "notes": ["BoltzTraP2 interpolated the bands from 588 k-points that symmetry leaves distinct, and misses further points near the edges by about 2 meV.", "Each mass is that of one parabolic band with as many electrons and the same conductivity or Seebeck coefficient.", "The values without an axis are for grains of all orientations side by side. In so low a symmetry the axes are the conductivity's principal ones, which are found anew at each doping and temperature.", "While one sign of carrier conducts, the coefficient depends on how the relaxation time changes with energy, and not on its length. The second set of values has scattering in proportion to the density of states, which in doped crystals missed measurements by more, nearly always falling short, and sometimes had the wrong sign.", "The highest power factor is sought among the dopings of 10¹⁷ to 10²¹ per cm³ that give the coefficient the carriers' own sign, and leave the Fermi level within 0.5 eV of the gap.", "Doping only moves the Fermi level in the static crystal's bands, which is crude at 10²¹ per cm³. Phonon drag and polarons are left out, and whether the crystal can be so doped or so heated isn't calculated.", "The remaining notes are on the crystal's structure and ground state.", "The gap in r²SCAN+rVV10 is typically 20 to 30% too narrow, by our tests."], "caution": "Some of these results are doubtful; see the notes after them.", "values": {"net_doping_per_cm3": [1e+18, 1e+19, 1e+20, 1e+21], "seebeck_coefficient_microvolt_per_K": {"300 K": [-542, -346, -165, -47], "600 K": [-639, -441, -249, -88], "900 K": [-692, -493, -298, -120]}, "seebeck_coefficient_with_scattering_by_density_of_states_microvolt_per_K": {"300 K": [-473, -280, -117, -30], "600 K": [-579, -382, -195, -60], "900 K": [-637, -440, -247, -88]}, "seebeck_coefficient_by_axis_microvolt_per_K": {"best conducting": {"300 K": [-530, -334, -158, -48], "600 K": [-633, -436, -245, -90], "900 K": [-690, -492, -297, -122]}, "second": {"300 K": [-571, -374, -184, -50], "600 K": [-657, -459, -263, -92], "900 K": [-704, -506, -309, -125]}, "third": {"300 K": [-521, -325, -144, -28], "600 K": [-607, -410, -217, -57], "900 K": [-653, -455, -260, -83]}}, "conductivity_over_relaxation_time_1e18_per_ohm_m_s": {"300 K": [0.055, 0.55, 5.5, 51], "600 K": [0.054, 0.54, 5.4, 50], "900 K": [0.052, 0.52, 5.2, 49]}, "conductivity_over_relaxation_time_by_axis_1e18_per_ohm_m_s": {"best conducting": {"300 K": [0.085, 0.84, 7.9, 70], "600 K": [0.077, 0.77, 7.5, 69], "900 K": [0.073, 0.73, 7.2, 67]}, "second": {"300 K": [0.054, 0.55, 6.1, 70], "600 K": [0.064, 0.64, 6.6, 68], "900 K": [0.066, 0.66, 6.7, 67]}, "third": {"300 K": [0.028, 0.28, 2.5, 15], "600 K": [0.022, 0.22, 2.1, 13], "900 K": [0.018, 0.18, 1.7, 12]}}, "undoped_seebeck_coefficient_microvolt_per_K": {"900 K": -456}, "undoped_seebeck_coefficient_with_scattering_by_density_of_states_microvolt_per_K": {"900 K": -585}, "undoped_seebeck_coefficient_by_axis_microvolt_per_K": {"best conducting": {"900 K": -114}, "second": {"900 K": -1026}, "third": {"900 K": -362}}, "undoped_conductivity_over_relaxation_time_1e18_per_ohm_m_s": {"900 K": 0.0003}, "undoped_conductivity_over_relaxation_time_by_axis_1e18_per_ohm_m_s": {"best conducting": {"900 K": 0.00049}, "second": {"900 K": 0.00031}, "third": {"900 K": 0.00011}}, "undoped_carriers_of_each_sign_per_cm3": {"900 K": 4100000000000000.0}, "fermi_level_above_the_conduction_band_bottom_eV": {"300 K": [-0.09, -0.03, 0.05, 0.23], "600 K": [-0.25, -0.13, 0.0, 0.22], "900 K": [-0.42, -0.24, -0.06, 0.2]}, "conductivity_mass_in_electron_masses": {"300 K": [0.51, 0.51, 0.51, 0.55], "600 K": [0.52, 0.52, 0.52, 0.56], "900 K": [0.54, 0.54, 0.54, 0.58]}, "seebeck_mass_in_electron_masses": {"300 K": [1.5, 1.5, 1.5, 1.6], "600 K": [1.5, 1.5, 1.6, 1.6], "900 K": [1.5, 1.5, 1.5, 1.5]}, "highest_power_factor_over_relaxation_time_1e10_W_per_m_K2_s": {"300 K": 16, "600 K": 44, "900 K": 73}, "doping_at_that_power_factor_per_cm3": {"300 K": 2e+20, "600 K": 4e+20, "900 K": 7e+20}, "seebeck_coefficient_at_that_power_factor_microvolt_per_K": {"300 K": -114, "600 K": -140, "900 K": -150}, "gap_of_these_bands_eV": 1.75}, "structure": {"cell": {"a": 6.049, "b": 3.703, "c": 6.408, "beta": 89.96}, "sites": [["Sn", "1a", 0, 0, 0], ["Sn", "1b", 0.003, 0.5, 0.4965], ["Se", "1a", 0.7362, 0, 0.664], ["S", "1a", 0.2435, 0, 0.3305], ["S", "1b", 0.2413, 0.5, 0.8322], ["S", "1b", 0.7616, 0.5, 0.1664]], "relaxed_in": "r²SCAN+rVV10", "starting_structure": "a calculated one from the Open Quantum Materials Database"}, "ground_state": {"method": "r²SCAN+rVV10", "program": "dft", "energy_above_hull_meV_per_atom": 6, "magnetic_order": "none"}, "notes_on_the_results": {"notes": ["The bands are r²SCAN's, corrected by a fit to HSE06's own levels at 61 k-points. Near the edges the fit misses a point that is left out of it by about 6 meV, on average.", "The bands have a gap of 1.75 eV, against a gap of 1.33 eV in r²SCAN with spin–orbit coupling.", "Within 0.3 eV of their bottom, the conduction bands have minima at a point near k = (0.32, 0.5, −0.48) (2 valleys), at a point near k = (0.32, 0, −0.08) (2 valleys, 0.02 eV higher) and at a point near k = (0.35, 0.5, −0.48) (2 valleys, 0.11 eV higher). Here k is in the reciprocal axes of the conventional cell. Valleys with a barrier of under 15 meV between them count as one.", "The undoped values hang on the gap, and the coefficient above all on the assumption that electrons and holes have the same relaxation time. At 900 K they hold only for a perfect crystal, since a real one's defects can outnumber so few carriers. At 900 K the coefficient can be tens of μV/K off, since the sums count no state over 18 kT from the Fermi level. At 300 and 600 K the gap is too wide for the sums to give them."]}, "run_times": {"this_property": ["r²SCAN single point, 2 runs (6 atoms): 8 s (60 k-points) and 14 s (240 k-points) on 4 vCPUs (AMD EPYC).", "r²SCAN single point with band energies, 3 runs (6 atoms, 60 k-points): from 13 s (bands at 45 k-points) to 19 s (bands at 139 k-points) on 4 vCPUs (AMD EPYC), summing to 46 s.", "r²SCAN+SOC single point with band energies, 6 runs (6 atoms, 60 k-points): from 16 s (bands at 150 k-points) to 29 s (bands at 130 k-points) on 16 vCPUs, summing to 2.2 min.", "r²SCAN+SOC single point with band energies, 2 runs (6 atoms, 60 k-points): 12 s (bands at 3 k-points) and 14 s (bands at 18 k-points) on 4 vCPUs (AMD EPYC).", "Gaussian-process model of a hybrid's correction to the bands, 3 runs: 4 to 6 s each on 4 vCPUs (AMD EPYC), summing to 15 s.", "HSE06+SOC single point with band energies, 2 runs (6 atoms, 48 k-points, light settings): 1.8 min (bands at 19 k-points) and 2.7 min (bands at 24 k-points) on 16 vCPUs (Intel Xeon).", "BoltzTraP2, band interpolation and Boltzmann transport (6 atoms, 18 bands, 588 irreducible k-points): 11 s on 4 vCPUs (AMD EPYC).", "BoltzTraP2, band interpolation and search for valleys (6 atoms, 18 bands, 588 irreducible k-points): 6 s on 4 vCPUs (AMD EPYC).", "Together these used 1.9 vCPU-hours."]}}